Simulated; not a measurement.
{"formula": "Na2BaNpF8", "space_group": "I-4m2", "property": "magnetic ordering temperature, exchange couplings and magnons", "method": {"name": "r²SCAN+U (U = 1 eV on Np) fit to collinear orders' energies, with a classical Monte Carlo", "program": "The DFT code and UppASD 6.0.2", "known_error": "Our tests had too few crystals with such spins to give its error."}, "notes": ["These values belong to the calculated collinear order, which may well not be the real one, and another order would have others.", "The couplings are from the energies of collinear orders, with the relaxed crystal held. 6 runs were made, in cells of up to 24 atoms. The k-meshes have 30 to 36 points.", "The remaining notes are on the crystal's structure and ground state.", "The ground state's moments on neptunium are the spins alone, without the orbital moments that spin–orbit coupling brings. The real moments on neptunium, and their order, may be quite different, or they may vanish.", "With spin–orbit coupling a gap in r²SCAN+U is usually too narrow, so it needn't be nearer the real one than the gap without.", "r²SCAN+U can choose the wrong magnetic order, or give one to a crystal that really has none."], "caution": "The crystal's structure or ground state is in some doubt; see the notes after the results.", "values": {"curie_temperature_K": null}, "structure": {"cell": {"a": 5.659, "c": 11.604}, "sites": [["Na", "2a", 0, 0, 0], ["Na", "2c", 0, 0.5, 0.25], ["Ba", "2b", 0, 0, 0.5], ["Np", "2d", 0, 0.5, 0.75], ["F", "16j", 0.227, 0.2597, 0.863]], "relaxed_in": "r²SCAN+U (U = 1 eV on Np)", "starting_structure": "a calculated one from the Alexandria database"}, "ground_state": {"method": "r²SCAN+U", "program": "dft", "energy_above_hull_meV_per_atom": 24, "magnetic_order": "ferromagnetic", "kind_of_order_is_decided_in_this_method": false}, "notes_on_the_results": {"notes": ["Because of the f moments of Np, none of the figures below is given as a value.", "They are fitted to E = −Σ J e·e over pairs of unit vectors, so a positive J favours parallel spins. There are 3 couplings, out to 8.0 Å, which take in those of longer bonds. They have as many terms as there are energies, so nothing tests the fit. The spins are Np 3.0 μB, by the orders' net moments. Spin–orbit coupling is left out, and the functional describes the f moments of Np badly, so what follows may be far from the truth.", "No coupling reaches 0.01 meV, so its spins are as good as free, and there are no values.", "The remaining notes are on the crystal's structure and ground state.", "The magnetic order is undecided, since the lowest states are too close to rank with confidence."]}, "run_times": {"this_property": ["r²SCAN+U single point, 2 runs (24 atoms, 30 k-points, spin-polarised): 14 to 23 s each on 16 vCPUs.", "r²SCAN+U single point, 4 runs (24 atoms, spin-polarised): from 70 s (32 k-points) to 2.2 min (36 k-points) on 4 vCPUs (Intel Xeon), summing to 6.5 min.", "Together these used 36 vCPU-minutes."]}}